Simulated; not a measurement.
{"formula": "Rb2HgCl2F2", "space_group": "I4/mmm", "property": "band gap", "method": {"name": "HSE06, without phonons or spin–orbit coupling, but for the values that name the coupling", "program": "dft", "known_error": "In our tests on 150 semiconductors to which it gave 1 to 4 eV, HSE06 missed the measured gap by 0.3 eV on average, and was up to about 1 eV too narrow in ionic ones."}, "notes": ["The change that spin–orbit coupling makes to the gap is from HSE06 made self-consistent with it.", "In our tests on 16 gaps under 4 eV, HSE06 with the coupling was 0.2 eV narrower than measured on average, and it can be 1 eV narrower in an ionic crystal.", "Coordinates of k are in the reciprocal axes of the conventional cell."], "values": {"band_gap_eV": 3.62, "gap_type": "indirect", "valence_top_at": "zone-boundary point k = (0.5, 0.5, 0.5)", "conduction_bottom_at": "Γ", "least_direct_gap_eV": 4.72, "least_direct_gap_at": "Γ", "band_gap_with_spin_orbit_eV": 3.56, "least_direct_gap_with_spin_orbit_eV": 4.69}, "structure": {"cell": {"a": 4.705, "c": 15.328}, "sites": [["Rb", "4e", 0, 0, 0.3788], ["Hg", "2a", 0, 0, 0], ["Cl", "4e", 0, 0, 0.1646], ["F", "4c", 0, 0.5, 0]], "relaxed_in": "r²SCAN+rVV10", "starting_structure": "a calculated one, made by putting other elements into a structure from the Materials Project or the Crystallography Open Database and relaxing it with the learned potential PET-OMat"}, "ground_state": {"method": "r²SCAN+rVV10", "program": "dft", "energy_above_hull_meV_per_atom": 0, "band_gap_eV": 2.65, "band_gap_with_spin_orbit_eV": 2.59, "magnetic_order": "none"}, "run_times": {"this_property": ["HSE06 single point with band energies, 2 runs (7 atoms): 8 s (32 k-points, bands at 1 k-point) and 11 s (75 k-points, bands at 5 k-points) on 16 vCPUs (AMD EPYC).", "HSE06+SOC single point with band energies (7 atoms, 32 k-points, bands at 1 k-point): 28 s on 16 vCPUs (AMD EPYC).", "Together these used 13 vCPU-minutes."]}}